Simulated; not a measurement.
{"formula": "Mg2AgSn", "space_group": "P2_1/m", "property": "Mössbauer parameters", "of": {"nucleus": "119Sn"}, "method": {"name": "r²SCAN", "program": "dft", "known_error": "In our tests its isomer shifts missed 27 measured ones by 0.12 mm/s on average, and its splittings were typically a quarter off, and too large for tin(II)."}, "notes": ["The parameters are for atoms at rest. Velocities are for the γ ray of 23.87 keV. The splitting has the sign of eQVzz, for the excited level's tabulated quadrupole moment Q of −132 mb (Stone, IAEA, INDC(NDS)-0833, 2021).", "The isomer shift is against CaSnO₃ or SnO₂, from the density at the nucleus by a straight line that is fitted to the measured shifts of 27 sites. How well it ranks similar crystals hasn't been tested.", "Spin–orbit coupling is left out, which can move the gradients at and beside Sn. In our tests it moved some heavy elements' by next to nothing, and Bi's in Bi₂Se₃ by over half."], "values": {"sites": {"Sn": {"isomer_shift_mm_per_s": 2.06, "quadrupole_splitting_mm_per_s": -1.02, "Vzz_1e21_V_per_m2": 12.0, "asymmetry": 0.43, "Vzz_axis": "towards a neighbouring Ag"}}}, "structure": {"cell": {"a": 5.699, "b": 4.564, "c": 6.953, "beta": 109.71}, "sites": [["Mg", "2e", 0.1497, 0.25, 0.4245], ["Mg", "2e", 0.2344, 0.25, 0.9113], ["Ag", "2e", 0.6321, 0.25, 0.3147], ["Sn", "2e", 0.6896, 0.25, 0.7826]], "relaxed_in": "r²SCAN", "starting_structure": "a calculated one from the Alexandria database"}, "ground_state": {"method": "r²SCAN", "program": "dft", "energy_above_hull_meV_per_atom": 75, "magnetic_order": "none"}, "notes_on_the_results": {"notes": ["By Löwdin's projections, Sn's valence shell holds 1.75 s and 4.02 p electrons, of which the p orbital along the axis of Vzz holds 1.26 electrons, and the two across it 1.38 each on average. These counts move charge from anions to cations, so they compare only between sites with like neighbours, and to about 0.03 electron. In our tests an imbalance of under 0.2 electron followed the gradient poorly. In a few test crystals an s electron was worth about +3.6 mm/s of shift, and a p electron −0.4."]}, "run_times": {"this_property": ["r²SCAN single point with electric field gradients, 2 runs (8 atoms): 23 s (1,080 k-points) and 28 s (2,288 k-points) on 16 vCPUs (Intel Xeon).", "r²SCAN single point (8 atoms, 504 k-points): 8 s on 16 vCPUs (AMD EPYC).", "Together these used 16 vCPU-minutes."]}}